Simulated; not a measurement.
{"formula": "C10H14ClN5O4", "space_group": "P2_1/m", "property": "electric field gradients and quadrupole couplings", "method": {"name": "r²SCAN+rVV10", "program": "dft", "known_error": "In our tests on 74 crystals, 83 quadrupole couplings of various elements lay typically 10% from the measured ones, and within 25% four times in five, though small ones can be far off."}, "notes": ["The gradients are for atoms at rest. Vzz is the tensor's principal value of largest size. A coupling is the size of eQVzz/h, for the isotope's tabulated quadrupole moment Q (Stone, IAEA, INDC(NDS)-0833, 2021). A site's number counts its element's sites in the structure's order.", "Our tests had no ²H, and no ¹⁴N in a molecule. Where water or a CH₃, NH₃ or NH₄ group turns, a measured coupling is an average, and can be far smaller.", "The remaining notes are on the crystal's structure and ground state.", "In a crystal of molecules, the gap in r²SCAN+rVV10 was typically 35 to 45% narrower than by G₀W₀ in our tests."], "caution": "Some of these results are doubtful; see the notes after them.", "structure": {"cell": {"a": 5.051, "b": 22.676, "c": 5.728, "beta": 109.98}, "sites": [["C", "4f", 0.0748, 0.0194, 0.4461], ["C", "4f", 0.2722, 0.0991, 0.3603], ["C", "4f", 0.2146, 0.6423, 0.1249], ["C", "4f", 0.3254, 0.0532, 0.2283], ["C", "4f", 0.327, 0.695, 0.0246], ["H", "2e", 0.7777, 0.25, 0.7357], ["H", "2e", 1.0115, 0.25, 1.029], ["H", "4f", 0.043, 0.1039, 0.6142], ["H", "4f", 0.2213, 0.539, 0.2109], ["H", "4f", 0.3263, 0.1455, 0.3671], ["H", "4f", 0.2772, 0.6916, 0.824], ["H", "4f", 0.4393, 0.0531, 0.0995], ["H", "4f", 0.4444, 0.197, 0.8873], ["O", "4f", 0.0455, 0.6521, 0.2376], ["O", "4f", 0.3045, 0.5925, 0.0886], ["N", "2e", 0.7984, 0.25, 0.9207], ["N", "4f", 0.116, 0.0772, 0.4936], ["N", "4f", 0.2011, 0.0041, 0.2836], ["Cl", "2e", 0.3396, 0.25, 0.3822]], "relaxed_in": "r²SCAN+rVV10", "starting_structure": "a measured one from the Crystallography Open Database"}, "values": {"sites": {"C1": {"Vzz_1e21_V_per_m2": 0.77, "asymmetry": 0.65}, "C2": {"Vzz_1e21_V_per_m2": -3.04, "asymmetry": 0.05}, "C3": {"Vzz_1e21_V_per_m2": 3.81, "asymmetry": 0.27}, "C4": {"Vzz_1e21_V_per_m2": -2.7, "asymmetry": 0.16}, "C5": {"Vzz_1e21_V_per_m2": 3.7, "asymmetry": 0.19}, "H1": {"Vzz_1e21_V_per_m2": 2.94, "asymmetry": 0.06, "isotope": "2H", "quadrupole_coupling_size_MHz": 0.203, "highest_NQR_line_MHz": 0.155}, "H2": {"Vzz_1e21_V_per_m2": 2.48, "asymmetry": 0.06, "isotope": "2H", "quadrupole_coupling_size_MHz": 0.171, "highest_NQR_line_MHz": 0.131}, "H3": {"Vzz_1e21_V_per_m2": 1.56, "asymmetry": 0.26, "isotope": "2H", "quadrupole_coupling_size_MHz": 0.107, "highest_NQR_line_MHz": 0.088}, "H4": {"Vzz_1e21_V_per_m2": 1.44, "asymmetry": 0.26, "isotope": "2H", "quadrupole_coupling_size_MHz": 0.1, "highest_NQR_line_MHz": 0.081}, "H5": {"Vzz_1e21_V_per_m2": 2.59, "asymmetry": 0.08, "isotope": "2H", "quadrupole_coupling_size_MHz": 0.179, "highest_NQR_line_MHz": 0.138}, "H6": {"Vzz_1e21_V_per_m2": 2.66, "asymmetry": 0.09, "isotope": "2H", "quadrupole_coupling_size_MHz": 0.184, "highest_NQR_line_MHz": 0.142}, "H7": {"Vzz_1e21_V_per_m2": 2.78, "asymmetry": 0.08, "isotope": "2H", "quadrupole_coupling_size_MHz": 0.192, "highest_NQR_line_MHz": 0.148}, "H8": {"Vzz_1e21_V_per_m2": 2.62, "asymmetry": 0.09, "isotope": "2H", "quadrupole_coupling_size_MHz": 0.181, "highest_NQR_line_MHz": 0.14}, "O1": {"Vzz_1e21_V_per_m2": -12.0, "asymmetry": 0.57, "isotope": "17O", "quadrupole_coupling_size_MHz": 7.4, "highest_NQR_line_MHz": 2.1}, "O2": {"Vzz_1e21_V_per_m2": -10.9, "asymmetry": 0.85, "isotope": "17O", "quadrupole_coupling_size_MHz": 6.77, "highest_NQR_line_MHz": 1.84}, "N1": {"Vzz_1e21_V_per_m2": 2.36, "asymmetry": 0.93, "isotope": "14N", "quadrupole_coupling_size_MHz": 1.17, "highest_NQR_line_MHz": 1.14}, "N2": {"Vzz_1e21_V_per_m2": 3.66, "asymmetry": 0.3, "isotope": "14N", "quadrupole_coupling_size_MHz": 1.81, "highest_NQR_line_MHz": 1.49}, "N3": {"Vzz_1e21_V_per_m2": 3.79, "asymmetry": 0.34, "isotope": "14N", "quadrupole_coupling_size_MHz": 1.87, "highest_NQR_line_MHz": 1.57}, "Cl": {"Vzz_1e21_V_per_m2": 3.33, "asymmetry": 0.48, "Vzz_axis": "towards a neighbouring H", "isotope": "35Cl", "quadrupole_coupling_size_MHz": 6.58, "highest_NQR_line_MHz": 3.42}}}, "ground_state": {"method": "r²SCAN+rVV10", "program": "dft", "energy_above_hull_meV_per_atom": 163, "magnetic_order": "none"}, "notes_on_the_results": {"notes": ["By Löwdin's projections, Cl's p orbital along the axis of Vzz holds 1.87 electrons, and the two across it 1.93 each on average. These counts move charge from anions to cations, so they compare only between sites with like neighbours, and to about 0.03 electron. In our tests an imbalance of under 0.2 electron followed the gradient poorly.", "Where the asymmetry is near 1, Vzz's sign and axis say little.", "The remaining notes are on the crystal's structure and ground state.", "Its volume ends 7% smaller than in the measured structure from which it began. The calculation leaves out thermal and zero-point expansion."]}, "run_times": {"this_property": ["r²SCAN+rVV10 single point with electric field gradients (68 atoms, 60 k-points): 32 s on 16 vCPUs (AMD EPYC).", "r²SCAN+rVV10 single point (68 atoms, 60 k-points): 28 s on 16 vCPUs (AMD EPYC).", "Together these used 16 vCPU-minutes."]}}